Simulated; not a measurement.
{"formula": "LaRhIrSnP", "space_group": "P4/nmm", "property": "plasma frequency and Fermi velocity", "method": {"name": "r²SCAN", "program": "The DFT code and BoltzTraP2 26.3.1", "known_error": "In our tests on 28 metals, its plasma frequencies missed the measured ones by 13% in the median and were mostly too high, most of all in the magnets Fe and FeSn, at 1.7 and 2.6 times the measured."}, "notes": ["BoltzTraP2 interpolated the bands from 115 irreducible k-points. The sums over the Fermi surface are at 300 K, without spin–orbit coupling. The plasma frequency is Drude's, unscreened. All electrons are taken to have one mean free path λ, which isn't calculated. Correlations that make electrons heavier are left out."], "structure": {"origin_choice": 2, "cell": {"a": 4.138, "c": 11.008}, "sites": [["La", "2c", 0.25, 0.25, 0.2344], ["Rh", "2c", 0.25, 0.25, 0.6702], ["Ir", "2a", 0.75, 0.25, 0], ["Sn", "2b", 0.75, 0.25, 0.5], ["P", "2c", 0.25, 0.25, 0.8781]], "relaxed_in": "r²SCAN", "starting_structure": "a calculated one from the Open Quantum Materials Database"}, "values": {"plasma_frequency_eV": 3.53, "rms_fermi_velocity_1e5_m_per_s": 4.87, "resistivity_times_mean_free_path_1e-16_ohm_m2": 20.3, "lowest_plasma_frequency_eV": 2.27, "highest_plasma_frequency_eV": 4.01, "resistivity_times_mean_free_path_along_best_axis_1e-16_ohm_m2": 16.0, "resistivity_times_mean_free_path_along_worst_axis_1e-16_ohm_m2": 44.3}, "ground_state": {"method": "r²SCAN", "program": "dft", "energy_above_hull_meV_per_atom": 40, "magnetic_order": "none"}, "notes_on_the_results": {"notes": ["The plasma frequency is 4.01 eV in the ab plane and 2.27 along c, with a root mean square of 3.53. On their own k-mesh, these sums have 0.38 states per eV and atom at the Fermi level.", "The resistivity times λ is 16.0 × 10⁻¹⁶ Ω m² in the ab plane and 44.3 along c, with a harmonic mean of 20.3."]}, "run_times": {"this_property": ["r²SCAN single point with band energies (10 atoms, 256 k-points, bands at 50 k-points): 28 s on 4 vCPUs (Intel Xeon).", "r²SCAN single point with band energies, 2 runs (10 atoms, 256 k-points): 9 s (bands at 115 k-points) and 17 s (bands at 320 k-points) on 16 vCPUs (Intel Xeon).", "BoltzTraP2, band interpolation and Boltzmann transport, 2 runs (10 atoms, 5 bands): 4 s (50 irreducible k-points) and 4 s (115 irreducible k-points) on 4 vCPUs (AMD EPYC).", "Together these used 9.3 vCPU-minutes."]}}